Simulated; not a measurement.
{"formula": "YIr2Sn2", "space_group": "P4/nmm", "property": "Mössbauer parameters", "of": {"nucleus": "119Sn"}, "method": {"name": "r²SCAN", "program": "dft", "known_error": "In our tests its isomer shifts missed 27 measured ones by 0.12 mm/s on average, and its splittings were typically a quarter off, and too large for tin(II)."}, "notes": ["The parameters are for atoms at rest. Velocities are for the γ ray of 23.87 keV. The splitting has the sign of eQVzz, for the excited level's tabulated quadrupole moment Q of −132 mb (Stone, IAEA, INDC(NDS)-0833, 2021). A site's number counts its element's sites in the structure's order.", "The isomer shift is against CaSnO₃ or SnO₂, from the density at the nucleus by a straight line that is fitted to the measured shifts of 27 sites. How well it ranks similar crystals hasn't been tested.", "Spin–orbit coupling is left out, which can move the gradients at and beside Ir and Sn. In our tests it moved some heavy elements' by next to nothing, and Bi's in Bi₂Se₃ by over half."], "structure": {"origin_choice": 2, "cell": {"a": 4.367, "c": 10.993}, "sites": [["Y", "2c", 0.25, 0.25, 0.2424], ["Ir", "2a", 0.75, 0.25, 0], ["Ir", "2c", 0.25, 0.25, 0.6364], ["Sn", "2b", 0.75, 0.25, 0.5], ["Sn", "2c", 0.25, 0.25, 0.8682]], "relaxed_in": "r²SCAN", "starting_structure": "a calculated one from the Alexandria database"}, "values": {"sites": {"Sn1": {"isomer_shift_mm_per_s": 1.45, "quadrupole_splitting_mm_per_s": 0.46, "Vzz_1e21_V_per_m2": -5.53, "asymmetry": 0, "Vzz_axis": "along c"}, "Sn2": {"isomer_shift_mm_per_s": 1.41, "quadrupole_splitting_mm_per_s": 0.74, "Vzz_1e21_V_per_m2": -8.99, "asymmetry": 0, "Vzz_axis": "along c (towards a neighbouring Ir)"}}, "mean_isomer_shift_mm_per_s": 1.43}, "ground_state": {"method": "r²SCAN", "program": "dft", "energy_above_hull_meV_per_atom": 84, "magnetic_order": "none"}, "notes_on_the_results": {"notes": ["By Löwdin's projections, Sn1's valence shell holds 1.31 s and 2.78 p electrons, of which the p orbital along the axis of Vzz holds 1.02 electrons, and the two across it 0.88 each on average; Sn2's valence shell holds 1.34 s and 2.96 p electrons, of which the p orbital along the axis of Vzz holds 1.00 electrons, and the two across it 0.98 each on average. These counts move charge from anions to cations, so they compare only between sites with like neighbours, and to about 0.03 electron. In our tests an imbalance of under 0.2 electron followed the gradient poorly. In a few test crystals an s electron was worth about +3.6 mm/s of shift, and a p electron −0.4."]}, "run_times": {"this_property": ["r²SCAN single point with electric field gradients, 2 runs (10 atoms): 17 s (968 k-points) and 28 s (1,960 k-points) on 16 vCPUs.", "r²SCAN single point (10 atoms, 384 k-points): 38 s on 4 vCPUs (Intel Xeon).", "Together these used 15 vCPU-minutes."]}}